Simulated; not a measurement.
{"fragment": "Al(Me-amd)(CH3)2", "formula": "AlC6H15N2", "abbreviations": {"Me-amd": "N,N'-dimethylacetamidinate, C4H9N2"}, "face": "Al₃Sc(111)", "about": "Part of a network of reactions for the thermal atomic layer deposition of Al3Sc on itself. The slab was cut from the crystal at rev-vdW-DF2's lattice (a = 4.094 Å), and is 7.3 Å thick, with its lowest 50% of atoms held and Al and Sc outermost. In rev-vdW-DF2 it had the lowest surface energy of 9 endings of 5 low-index faces that aren't polar, each in its smallest cell, at chemical potentials midway between those of the film's equilibria with its two neighbouring solids. In rev-vdW-DF2's tests of this slab with Cl, CO and an adatom, a finer k-mesh than the energies' moved an energy of adsorption by up to 0.03 eV (2.3%), a wider cell (where the site was the same) by 0.04 eV (2.8%), and more held layers by 0.11 eV (7.6%), where the percentages are of those energies' mean size.", "method": "Plane-wave PAW DFT. rev-vdW-DF2 made the structures and vibrations, from starts that learned potentials proposed, and r²SCAN+rVV10, optB88-vdW and RPBE are single points on those structures. optB88-vdW is close kin to rev-vdW-DF2, so their agreement shows little, and RPBE has no dispersion, so it binds large fragments too weakly. A star marks what is adsorbed. Each fragment is alone in its cell on a clean face, where a film that grows is crowded and rough. Energies are electronic, with no zero-point energy unless they say so. The slab is Al48Sc16, with its lowest 32 atoms held, in a cell of 1.16 nm² by 25 Å, with a dipole correction. Its k-mesh is 2×2 shifted for structures and 3×3 shifted for energies, which are extrapolated from a Gaussian smearing of 0.2 eV. Each energy had a search for lower electronic states. rev-vdW-DF2's also tested for a magnet, and the other methods have spin only where it found one. Free molecules and solids were relaxed in rev-vdW-DF2 too, in cells and meshes of their own, and each method has one cutoff for them and the slab. Atoms count as bonded within 1.22 times the sum of their covalent radii plus 0.1 Å, and hollows of different stacking aren't told apart. Wavenumbers are with the slab held still, so by the reduced mass the stretch of a bond to one of its atoms is too low, by up to about half where that atom is much the lighter.", "search": "The learned potential PET-MAD relaxed 112 starts, which were made by docking it at random sites. It then tried 96 changes to the lowest. Another learned potential relaxed 144 more starts. DFT relaxed 5 of the proposed structures.", "known_errors": ["Against 9 binding energies of H, O and small molecules on Ru, Rh and Ir, derived from measurements, the mean absolute error was 0.33 eV (29% of the mean size) in rev-vdW-DF2, 0.49 (43%) in r²SCAN+rVV10, 0.33 (29%) in optB88-vdW and 0.29 (25%) in RPBE. In rev-vdW-DF2, all of them were too strong. RPBE's error is mostly that of NH₃ and two alkanes, which it binds too weakly or not at all. In rev-vdW-DF2, 7 differences between them of over 0.2 eV (0.61 on average) were 25% off, and 100% had the right sign. So rev-vdW-DF2 missed our pass mark (0.2 eV and 25%, with differences under 50% off and 85% right in sign). Trends between faces are barely tested. No measured case had a halogen, a precursor or a large ligand, or was on Mo or a compound.", "In all 26 whole reactions that were checked against tabulated enthalpies (of metal halides, carbonyls and RuO₄), all four methods put the way from the gaseous precursor to the film too far uphill, by a mean 1.6 to 1.9 eV a molecule (47% to 57% of the mean size). Their spread doesn't show this error, and how it's shared among the steps is unknown.", "A random 75 early fragments were searched again, about three times as hard and from another seed. In rev-vdW-DF2 that found a state over 0.1 eV lower (3% of a mean formation energy) in 6 of them, by at most 0.8 eV. The larger ones among them had had about 50 to 65 starts on PET-MAD, where later ones have 112."], "first_starts_that_became_something_else_on_PET-MAD": {"Al(Me-amd)(CH3)* + CH3*": 8}, "adsorption_energy_eV": {"reaction": "Al(Me-amd)(CH3)2(g) → Al(Me-amd)(CH3)2*", "rev-vdW-DF2": -1.32, "r²SCAN+rVV10": -1.37, "optB88-vdW": -1.4, "RPBE": 0.33, "range": "1.73 eV, 157% of their mean size (0.08 eV without RPBE)", "signs": "differ, but only by RPBE's"}, "formation_energy_eV": {"reaction": "Al(solid) + 6 CH4(g) + 2 NH3(g) → Al(Me-amd)(CH3)2* + 7.5 H2(g)", "rev-vdW-DF2": 3.27, "r²SCAN+rVV10": 3.88, "optB88-vdW": 2.89, "RPBE": 5.97, "range": "3.08 eV, 77% of their mean size (0.99 eV without RPBE)", "signs": "agree"}, "desorption": {"about": "Whole, by detailed balance with an ideal gas, assuming that every collision sticks with no barrier, on 15 sites a nm². It may react sooner. The adsorbate's atoms vibrate harmonically on a rigid slab, with imaginary modes and those under 50 cm⁻¹ raised to that, which understates the entropy of what is loosely bound.", "°C": [200, 300, 400], "rev-vdW-DF2_zero_point_change_on_adsorbing_eV": 0.06, "free_energy_of_adsorption_at_10_Pa_eV": {"rev-vdW-DF2": [0.33, 0.66, 0.99], "r²SCAN+rVV10": [0.27, 0.61, 0.94], "optB88-vdW": [0.24, 0.58, 0.91]}, "log10_rate_constant_per_s": {"rev-vdW-DF2": [7.3, 9.6, 11.2], "r²SCAN+rVV10": [6.7, 9.1, 10.8], "optB88-vdW": [6.4, 8.9, 10.5], "range": [0.9, 0.7, 0.7]}, "unbound_at_this_structure_or_too_weakly_bound_for_a_rate_in": ["RPBE"]}, "in_rev-vdW-DF2": {"bonded": "Al to 2 Al and 1 Sc; N to 1 Sc; N to 1 Al", "bonds_to_the_slab_Å": {"Al1–Al(s)": [2.85, 2.97], "Al1–Sc(s)": [3.06], "N14–Sc(s)": [2.4], "N20–Al(s)": [2.0]}, "own_bonds_Å": {"Al1–C2": 2.0, "Al1–C6": 1.99, "Al1–N14": 2.06, "C10–N14": 1.48, "N14–C15": 1.38, "C15–C16": 1.5, "C15–N20": 1.32, "N20–C21": 1.47}, "bader_charge_e": -0.67, "bader_charges_e": {"Al1": 1.78, "C2": -0.69, "C6": -0.68, "C10": 0.29, "N14": -1.34, "C15": 0.98, "C16": 0.01, "N20": -1.34, "C21": 0.31}, "work_function_eV": {"clean": 4.43, "with_it": 3.6}, "d_band_centre_of_the_bonded_atoms_when_clean_eV": 1.95, "largest_move_of_a_slab_atom_Å": 0.23, "wavenumbers_cm-1": "45 61 68 95 99 115 128 137 155 164 175 184 198 207 222 233 267 282 310 338 397 425 510 539 550 569 588 607 639 646 714 802 936 997 1013 1080 1086 1093 1105 1132 1156 1164 1307 1352 1369 1388 1394 1396 1403 1406 1410 1421 1428 1440 1445 1457 1524 2892 2892 2901 2908 2947 2955 2962 2967 2975 2991 3001 3006 3007 3009 3085", "poses_and_their_eV_above_it_on_the_structures_mesh": [["Al to 2 Al and 1 Sc; N to 1 Sc; N to 1 Al", 0.0], ["Al to 2 Al and 1 Sc; N to 1 Al; N to 1 Sc", 0.03], ["Al to 2 Al and 1 Sc; N to 1 Al; N to 1 Sc", 0.11], ["Al to 2 Al and 1 Sc; C to 1 Sc (×2); N to 1 Al; C to 1 Al and 1 Sc; N to 1 Al and 1 Sc", 0.22]], "structure_Å": "Al1 0.00 0.00 2.36; C2 0.48 1.64 3.38; H3 -0.39 2.32 3.37; H4 1.35 2.22 3.01; H5 0.67 1.38 4.44; C6 -1.47 -0.94 3.32; H7 -2.33 -0.24 3.39; H8 -1.16 -1.16 4.36; H9 -1.84 -1.87 2.87; C10 2.80 -0.51 2.99; H11 2.61 -0.32 4.06; H12 3.74 -1.08 2.88; H13 2.94 0.46 2.50; N14 1.67 -1.21 2.33; C15 1.34 -2.44 2.86; C16 1.91 -2.82 4.20; H17 3.01 -2.73 4.17; H18 1.66 -3.85 4.48; H19 1.56 -2.14 4.99; N20 0.53 -3.25 2.21; C21 -0.09 -4.37 2.93; H22 0.59 -5.24 3.02; H23 -0.43 -4.06 3.93; H24 -0.98 -4.68 2.37; Sc(s) 1.73 -0.77 -0.04; Al(s) -1.19 -0.78 -0.10; Al(s) 0.28 1.75 -0.02; Al(s) 0.22 -3.28 0.23"}, "run_times": ["a search for a fragment's poses with the learned potential PET-MAD (88 atoms): 810 s on 16 vCPUs (AMD EPYC).", "relaxations with a learned potential, and not DFT (88 atoms): 35 s on one shared H100.", "rev-vdW-DF2 relaxation of a slab, 6 runs (64 to 88 atoms): 17 to 111 s each on 16 vCPUs (AMD EPYC).", "rev-vdW-DF2 single point on a slab, with a search for lower electronic states, 3 runs (64 to 88 atoms): 14 to 238 s each on 16 vCPUs (AMD EPYC).", "r²SCAN+rVV10 single point on a slab, with a search for lower electronic states, 2 runs (64 to 88 atoms): 59 to 252 s each on 16 vCPUs (AMD EPYC, Intel Xeon).", "optB88-vdW single point on a slab, with a search for lower electronic states, 2 runs (64 to 88 atoms): 23 to 45 s each on 16 vCPUs (AMD EPYC).", "RPBE single point on a slab, with a search for lower electronic states, 2 runs (64 to 88 atoms): 12 to 33 s each on 16 vCPUs (AMD EPYC).", "rev-vdW-DF2 force constants of an adsorbate by finite differences in the DFT code, 4 runs (88 atoms): 431 to 575 s each on 16 vCPUs (AMD EPYC)."]}